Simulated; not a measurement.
{"formula": "VNi2Ru", "space_group": "I-4m2", "property": "electric field gradients and quadrupole couplings", "method": {"name": "r²SCAN", "program": "our DFT code", "known_error": "In our tests on 74 crystals, none a known magnet or with a U, 83 quadrupole couplings lay typically 10% from the measured ones, but small ones can be far off, and in four salts with nearly degenerate d orbitals Fe's Mössbauer splittings were mostly 1.6 to 3 times too large."}, "notes": ["The gradients are for atoms at rest. Vzz is the tensor's principal value of largest size. A coupling is the size of eQVzz/h, for the isotope's tabulated quadrupole moment Q (Stone, IAEA, INDC(NDS)-0833, 2021). A site's number counts its element's sites in the structure's order.", "The gradients are those of the magnetic state, whose order, uneven filling of the orbitals or slight distortion can give a site a gradient or an asymmetry that the structure's symmetry forbids. Where it makes a site's atoms differ, the largest is given. An NQR line leaves out the hyperfine field of that order, which would split it."], "caution": "Some of these results are doubtful; see the notes after them.", "structure": {"cell": {"a": 3.674, "c": 7.049}, "sites": [["V", "2a", 0, 0, 0], ["Ni", "2b", 0, 0, 0.5], ["Ni", "2c", 0, 0.5, 0.25], ["Ru", "2d", 0, 0.5, 0.75]], "relaxed_in": "r²SCAN", "starting_structure": "a calculated one from the Alexandria database"}, "values": {"sites": {"V": {"Vzz_1e21_V_per_m2": -2.31, "asymmetry": 0.0, "Vzz_axis": "along c", "isotope": "51V", "quadrupole_coupling_size_MHz": 2.91, "highest_NQR_line_MHz": 0.624}, "Ni1": {"Vzz_1e21_V_per_m2": -2.47, "asymmetry": 0.0, "isotope": "61Ni", "quadrupole_coupling_size_MHz": 9.69, "highest_NQR_line_MHz": 4.84}, "Ni2": {"Vzz_1e21_V_per_m2": 1.62, "asymmetry": 0.0, "isotope": "61Ni", "quadrupole_coupling_size_MHz": 6.35, "highest_NQR_line_MHz": 3.17}, "Ru": {"Vzz_1e21_V_per_m2": 3.32, "asymmetry": 0.0, "isotope": "101Ru", "quadrupole_coupling_size_MHz": 36.9, "highest_NQR_line_MHz": 11.1}}}, "ground_state": {"method": "r²SCAN", "program": "our DFT code", "energy_above_hull_meV_per_atom": 77, "magnetic_order": "ferrimagnetic"}, "notes_on_the_results": {"notes": ["By Löwdin's projections, V's d orbitals hold 3.90 electrons, and dxy + dx²−y² − (dxz + dyz)/2 − dz² is −0.16, with z along the axis of Vzz. These counts move charge from anions to cations, so they compare only between sites with like neighbours, and to about 0.03 electron. A positive imbalance makes Vzz more positive, but uneven p orbitals, which aren't counted, often outweigh it.", "The gradient at Ni1 and Ni2 is less sure than the known error says. In our repeats of gradients over 0.3 × 10²¹ V/m² that passed our other checks, our DFT code's and VASP's sizes differed by over a quarter at 17 of 48 sites of Ni and 12 of 44 of Ir, against 4% of all others.", "At Ni1, Ni2 and Ru, a coarser mesh of k-points may change the gradient by up to a quarter, or by 0.04 × 10²¹ V/m² where it is small.", "The remaining notes are on the crystal's structure and ground state.", "DFT often gives a metal weak moments that the real one lacks, so this one's may not be real."]}, "run_times": {"this_property": ["Our DFT code, r²SCAN single point with electric field gradients, 2 runs (4 atoms, spin-polarised): 85 s (8,192 k-points) and 3.8 min (21,296 k-points) on 16 vCPUs (Intel Xeon).", "Our DFT code, r²SCAN single point (4 atoms, 4,500 k-points, spin-polarised): 4.0 min on 4 vCPUs (Intel Xeon).", "Together these used 99 vCPU-minutes."]}}